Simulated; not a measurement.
{"formula": "Li2WO3(TeO3)", "space_group": "P2_1/c", "property": "relaxed structure and ground state", "method": {"name": "PBE0", "program": "dft", "in_general": "The crystal is relaxed with density functional theory in a plane-wave PAW code, using PBE0, a hybrid functional with a quarter of exact exchange, with spin. DFT starts from a learned potential's guess (PET-MAD or PET-OMat) where that lies near the starting structure, and from the starting structure too where the guess goes far. A few collinear magnetic orders are tried wherever a moment survives, and the relaxation keeps the starting symmetry unless such an order lowers it. All this is at 0 K, for perfectly ordered crystals, without zero-point energy, spin–orbit coupling, a Hubbard U or long-range dispersion forces. Here r²SCAN relaxes each crystal first and searches its magnetic orders. PBE0 then relaxes it again on a coarser k-mesh, and its energy is corrected to the usual mesh by the change that r²SCAN shows between the two. In HSE06, where we tested it, that leaves an error of about 2 meV per atom in an insulator, and up to 20 in a metal. Where both functionals give a crystal no moments and a gap of over 0.15 eV, and r²SCAN shows that the coarser mesh displaces its structure, that is corrected in the same way."}, "values": {"volume_Å3_per_atom": 12.28, "density_g_per_cm3": 5.7, "formation_energy_eV_per_atom": -1.878, "band_gap_eV": 5.69, "least_direct_gap_eV": 5.69, "magnetic_order": "none"}, "structure": {"cell": {"a": 5.382, "b": 13.076, "c": 8.51, "beta": 124.87}, "sites": [["Li", "4e", 0.0434, 0.0639, 0.2414], ["Li", "4e", 0.2664, 0.1426, 0.0235], ["W", "4e", 0.4756, 0.0944, 0.7563], ["Te", "4e", 0.1774, 0.7062, 0.9289], ["O", "4e", 0.1594, 0.0591, 0.763], ["O", "4e", 0.193, 0.6933, 0.7089], ["O", "4e", 0.2243, 0.2488, 0.6933], ["O", "4e", 0.3081, 0.0183, 0.1639], ["O", "4e", 0.3139, 0.0941, 0.5098], ["O", "4e", 0.3257, 0.6565, 0.4661]], "relaxed_in": "PBE0", "starting_structure": "a measured one from the Crystallography Open Database", "before_relaxation": {"space_group": "P2_1/c", "cell": {"a": 5.395, "b": 12.944, "c": 8.527, "beta": 124.87}, "sites": [["Li", "4e", 0.043, 0.068, 0.2361], ["Li", "4e", 0.265, 0.146, 0.0212], ["W", "4e", 0.4721, 0.0929, 0.7549], ["Te", "4e", 0.1828, 0.7042, 0.9321], ["O", "4e", 0.1566, 0.0557, 0.7604], ["O", "4e", 0.1961, 0.6929, 0.7114], ["O", "4e", 0.2197, 0.2482, 0.6932], ["O", "4e", 0.3086, 0.0201, 0.1636], ["O", "4e", 0.3123, 0.0929, 0.5081], ["O", "4e", 0.331, 0.6574, 0.4691]]}}, "measured": ["Measured at 293 K: a = 5.395 Å, b = 12.944 Å, c = 8.527 Å and β = 124.87° (Nguyen and Halasyamani, Inorganic Chemistry, 2012; COD 4330276). The relaxed volume is 0.6% larger. In the measured cell, the relaxed fractional coordinates put every atom within 0.07 Å of its measured place."], "notes_on_the_results": {"notes": ["Relaxed Li₂WO₃(TeO₃): space group P2_1/c, 40 atoms in the primitive cell, 12.28 Å³ per atom, 5.70 g/cm³", "Neighbours: Li1 has 5 O (4 at 1.92 to 2.13 and 1 at 2.75 Å) [1 more O at 3.03 Å]. Li2 has 5 O at 1.95 to 2.23 Å. W has 6 O (3 at 1.75 to 1.80 and 3 at 2.08 to 2.32 Å) [WO₆ octahedron, uneven bonds, angles 76 to 103°]. Te has 3 O (1 at 1.87, 1 at 1.92 and 1 at 1.93 Å) [TeO₃ trigonal pyramid]. O1 has 1 W at 1.80 Å and 2 Li at 1.93 and 2.23 Å. O2 has 1 Te at 1.93 Å, 1 W at 2.08 Å and 1 Li at 2.21 Å. O3 has 1 Te at 1.87 Å, 2 Li at 2.13 and 2.75 Å and 1 W at 2.32 Å. O4 has 1 W at 1.76 Å and 2 Li at 1.95 and 1.97 Å. O5 has 1 W at 1.75 Å and 1 Li at 1.92 Å. O6 has 1 Te at 1.92 Å, 1 W at 2.12 Å and 2 Li at 2.13 and 2.15 Å. The shortest Li–Li distance is 2.91 Å and Li–W 3.12 Å.", "Formation energy: −1.878 eV per atom, from bcc Li (space group Im-3m), bcc W (space group Im-3m), trigonal Te (space group P3_121) and O₂ molecules.", "Magnetism: no moments.", "r²SCAN had relaxed the crystal to 12.21 Å³ per atom.", "Band gap (PBE0): 5.69 eV, direct, at Γ. The conduction bands are as low at a point near k = (0.02, 0, −0.4), to within 0.01 eV. On this structure r²SCAN's gap is 4.04 eV, and its least direct gap is 4.07 eV. Here k is in the reciprocal axes of the conventional cell."]}, "run_times": {"this_calculation": ["The learned potential PET-MAD, first guess at the structure, which DFT may not use (40 atoms): 13 s on 4 vCPUs (Intel Xeon).", "r²SCAN single point, 3 runs (40 atoms): from 18 s (80 k-points) to 65 s (20 k-points, spin-polarised) on 16 vCPUs, summing to 1.9 min.", "r²SCAN single point (40 atoms, 6 k-points): 12 s on 4 vCPUs (Intel Xeon).", "r²SCAN relaxation (40 atoms, 20 k-points, 9 steps): 73 s on 16 vCPUs (Intel Xeon).", "PBE0 relaxation (40 atoms, 6 k-points, 8 steps): 61 s on 16 vCPUs (AMD EPYC).", "r²SCAN single point with band energies, 2 runs (40 atoms, 20 k-points): 8 s (bands at 22 k-points) and 85 s (bands at 81 k-points) on 16 vCPUs.", "PBE0 single point with band energies (40 atoms, 12 k-points, bands at 3 k-points): 38 s on 16 vCPUs (AMD EPYC).", "Together these used 1.7 vCPU-hours."]}}